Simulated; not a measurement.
{"formula": "Ba2CuMn(P2O7)2", "space_group": "P1", "property": "effective masses", "method": {"name": "r²SCAN+U without spin–orbit coupling or phonons, as the bare bands' conductivity masses, averaged over each edge's carriers at 300 K", "program": "The DFT code and BoltzTraP2 26.3.1"}, "notes": ["A carrier's mass is the harmonic mean over directions.", "The distance to the next band is the least at one k-point, among the states within 0.1 eV of the edge.", "The moments are held in their order, which a real crystal may have lost at 300 K. Another order, even of nearly the same energy, can halve or double a heavy mass.", "Values are capped at 50 mₑ. A heavier mass is only rough, and the interpolation's noise can make it far too light.", "These masses can depend strongly on the U, and with the same U two codes differed by a quarter in one of our tests. Real carriers in such a crystal may hop as small polarons, which are left out.", "The remaining notes are on the crystal's structure and ground state.", "r²SCAN binds monovalent Cu in oxides too weakly against divalent Cu and the metal, by about 0.1 eV for each Cu atom in our test against measurement. So it makes Cu₂O unstable against CuO and Cu, though the real one is stable.", "r²SCAN+U can choose the wrong magnetic order, or give one to a crystal that really has none."], "caution": "Some of these results are doubtful; see the notes after them.", "structure": {"cell": {"a": 5.323, "b": 7.368, "c": 7.601, "alpha": 102.77, "beta": 91.19, "gamma": 94.49}, "sites": [["Ba", "1a", 0, 0, 0], ["Ba", "1a", 0.4131, 0.5504, 0.8627], ["Cu", "1a", 0.0175, 0.1287, 0.5338], ["Mn", "1a", 0.4037, 0.3915, 0.3359], ["P", "1a", 0.4993, 0.9597, 0.3369], ["P", "1a", 0.5108, 0.041, 0.7166], ["P", "1a", 0.9116, 0.5077, 0.1421], ["P", "1a", 0.9271, 0.5929, 0.535], ["O", "1a", 0.1155, 0.444, 0.5313], ["O", "1a", 0.1335, 0.3852, 0.1252], ["O", "1a", 0.2868, 0.1625, 0.7245], ["O", "1a", 0.2967, 0.1044, 0.3478], ["O", "1a", 0.4395, 0.7937, 0.1872], ["O", "1a", 0.4829, 0.894, 0.5247], ["O", "1a", 0.5009, 0.9324, 0.863], ["O", "1a", 0.6585, 0.509, 0.5463], ["O", "1a", 0.6614, 0.3894, 0.1301], ["O", "1a", 0.7634, 0.0599, 0.3359], ["O", "1a", 0.7642, 0.1563, 0.721], ["O", "1a", 0.9219, 0.6282, 0.0048], ["O", "1a", 0.9415, 0.6473, 0.3388], ["O", "1a", 0.9991, 0.7689, 0.6729]], "relaxed_in": "r²SCAN+U (U = 1.7 eV on Mn)", "starting_structure": "a calculated one from the Materials Project"}, "values": {"electron_mass_mₑ": 27, "electron_masses_by_direction_mₑ": {"along a": 9.2, "at 2° from c": "over 50", "at 2° from the normal to the ac plane": "over 50"}, "electron_density_of_states_mass_mₑ": 17, "effective_density_of_conduction_states_at_300_K_per_cm3": 1.7e+21, "distance_to_the_next_conduction_band_of_its_spin_eV": 3.55, "hole_mass_mₑ": "over 50", "hole_masses_by_direction_mₑ": {"at 36° from a": "over 50", "at 37° from c": "over 50", "normal to the ac plane": "over 50"}, "hole_density_of_states_mass_mₑ": 19, "effective_density_of_valence_states_at_300_K_per_cm3": 2e+21, "distance_to_the_next_valence_band_of_its_spin_eV": 0.92}, "ground_state": {"method": "r²SCAN+U", "program": "dft", "energy_above_hull_meV_per_atom": 5, "magnetic_order": "antiferromagnetic"}, "notes_on_the_results": {"notes": ["Electrons: 9.17 mₑ along a, 1200 at 2° from c and 8300 at 2° from the normal to the ac plane, with a harmonic mean of 27.3. Their density-of-states mass, with all bands and valleys, is 16.8 mₑ. At the edge's own wavevector, the next band of its spin lies 4.25 eV higher. Among the states within 0.1 eV of the edge, that vertical distance falls to about 3.55 eV.", "Holes: 110 mₑ at 36° from a, 170 at 37° from c and 11000 normal to the ac plane, with a harmonic mean of 200. Their density-of-states mass, with all bands and valleys, is 18.7 mₑ. At the edge's own wavevector, the next band of its spin lies 0.95 eV lower. Among the states within 0.1 eV of the edge, that vertical distance falls to about 0.92 eV.", "The gap of these bands, 0.68 eV, is well under HSE06's, 2.61, but HSE06 can overstate the gaps of such compounds, so either may be the nearer.", "The magnetic cell is twice as large as the crystal's primitive cell. That folds the bands, so the next band can be the same one, brought from another wavevector.", "The remaining notes are on the crystal's structure and ground state.", "The crystal has moments on Cu, which has no U, and in our tests on such compounds the gap in r²SCAN+U was typically a third of HSE06's."], "on_the_method": {"known_error": "We have no test on magnets or on bands as narrow as its electrons' and holes', whose masses depend strongly on the functional and the U, and whose real carriers often hop as small polarons."}}, "run_times": {"this_property": ["r²SCAN+U single point with band energies, 4 runs (44 atoms, 80 k-points, spin-polarised): from 2.9 min (bands at 61 k-points) to 14 min (bands at 320 k-points) on 16 vCPUs, summing to 36 min.", "BoltzTraP2, band interpolation and Boltzmann transport (44 atoms, 4 bands, 194 irreducible k-points): 3 s on 4 vCPUs (AMD EPYC).", "Together these used 9.5 vCPU-hours."]}}